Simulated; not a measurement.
{"formula": "Hf2ZrPt9", "space_group": "P4/mmm", "property": "electric field gradients and quadrupole couplings", "method": {"name": "r²SCAN", "program": "dft", "known_error": "In our tests on 74 crystals, 83 quadrupole couplings of various elements lay typically 10% from the measured ones, and within 25% four times in five, though small ones can be far off."}, "notes": ["Spin–orbit coupling is left out, which can move the gradients at and beside Hf and Pt. In our tests it moved some heavy elements' by next to nothing, and Bi's in Bi₂Se₃ by over half."], "caution": "Some of these results are doubtful; see the notes after them.", "values": {"sites": null}, "structure": {"cell": {"a": 4.012, "c": 12.035}, "sites": [["Hf", "2g", 0, 0, 0.3336], ["Zr", "1a", 0, 0, 0], ["Pt", "1c", 0.5, 0.5, 0], ["Pt", "2e", 0, 0.5, 0.5], ["Pt", "2h", 0.5, 0.5, 0.3339], ["Pt", "4i", 0, 0.5, 0.1676]], "relaxed_in": "r²SCAN", "starting_structure": "a calculated one from the Alexandria database"}, "ground_state": {"method": "r²SCAN", "program": "dft", "energy_above_hull_meV_per_atom": 8, "magnetic_order": "none"}, "notes_on_the_results": {"notes": ["The gradients are for atoms at rest. Vzz is the tensor's principal value of largest size, in 10²¹ V/m², and η its asymmetry. C_Q is the size of eQVzz/h, for ¹⁷⁷Hf, which has spin 7/2 and Q = +3370 mb (Stone, IAEA, INDC(NDS)-0833, 2021). A site's number counts its element's sites in the structure's order. None is given as a value, since a gradient at Hf didn't settle.", "The gradient at Hf didn't settle, since its Vzz of about −0.25 changes by 0.08 on a coarser mesh of k-points.", "Vzz at other sites: Zr +0.28, Pt1 −9.01, Pt2 −9.21, Pt3 −9.33, Pt4 −9.31. Vzz at Pt is unsure, since this run lacks the harder PAW data that we use for that element.", "At another element's site that isn't called unsure, a coarser mesh of k-points may change the gradient by up to a quarter, or by 0.04 × 10²¹ V/m² where it is small."]}, "run_times": {"this_property": ["r²SCAN single point with electric field gradients (12 atoms, 968 k-points): 15 s on 16 vCPUs (AMD EPYC).", "r²SCAN single point with electric field gradients (12 atoms, 432 k-points): 40 s on 4 vCPUs (Intel Xeon).", "Together these used 6.7 vCPU-minutes."]}}